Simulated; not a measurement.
{"step": "Ti(CH3CH(CH3)O)(NH2)* → Ti(CH3CH(CH3)OH)(NH)*", "face": "TiN(100)", "about": "Part of a network of reactions for the thermal atomic layer deposition of TiN on itself. The slab was cut from the crystal at rev-vdW-DF2's lattice (a = 4.230 Å), and is 6.4 Å thick, with its lowest 50% of atoms held and N and Ti outermost. In rev-vdW-DF2 it had the lowest surface energy of 6 endings with the film's own formula, of 6 low-index faces that aren't polar, each in its smallest cell. In rev-vdW-DF2's tests of this slab with Cl, CO and an adatom, a finer k-mesh than the energies' moved an energy of adsorption by up to 0.03 eV (1.4%), a wider cell (where the site was the same) by 0.010 eV (0.5%), and more held layers by 0.12 eV (6.2%), where the percentages are of those energies' mean size. Its low work function can bring the program's warning of density in the vacuum, but 7.5 Å more vacuum moved the energies of NH₃, NH₂ and Br by under 0.001 eV (0.1% of their binding). Vibrations are taken on a rigid slab, so by the reduced mass the stretch of a bond to one of its N, other than H's, can be a quarter or more too low.", "method": "Plane-wave PAW DFT in our DFT code. rev-vdW-DF2 made the structures and vibrations, from starts that learned potentials proposed, and r²SCAN+rVV10, optB88-vdW and RPBE are single points on those structures. optB88-vdW is close kin to rev-vdW-DF2, so their agreement shows little, and RPBE has no dispersion, so it binds large fragments too weakly. A star marks what is adsorbed. Each fragment is alone in its cell on a clean face, where a film that grows is crowded and rough. Energies are electronic, with no zero-point energy unless they say so. The slab is Ti48N48, with its lowest 48 atoms held, in a cell of 1.07 nm² by 25 Å, with a dipole correction. Its k-mesh is 2×2 shifted for structures and 3×3 for energies, which are extrapolated from a Gaussian smearing of 0.2 eV. Each energy had a search for lower electronic states. rev-vdW-DF2's also tested for a magnet, and the other methods have spin only where it found one. Wavenumbers are with the slab held still, so by the reduced mass the stretch of a bond to one of its atoms is too low, by up to about half where that atom is much the lighter. Reactants and products are each at their lowest found, and apart, from runs that aren't among those timed here. Atoms count as bonded within 1.22 times the sum of their covalent radii plus 0.1 Å, and hollows of different stacking aren't told apart.", "search": "The learned potential PET-MAD began 18 scans and 40 guesses with the bonds half made, and refined the lowest, which it also tried at 24 other places. Another learned potential climbed from 32 copies of the lowest tops. DFT tried 4 of the lowest paths, and a lower one may exist. Moves between sites and conformers are taken to be faster than the step. One calculator jumped between all these structures, which is the likely cause of any warning on its trajectory's energy.", "known_errors": ["Against 15 barriers of small molecules on Ru, Rh, Ir and NiAl, derived from measurements (three are those of functionals that match molecular beams, one of them RPBE), the mean absolute error was 0.41 eV (46% of the mean size) in rev-vdW-DF2, 0.50 (55%) in r²SCAN+rVV10, 0.35 (39%) in optB88-vdW and 0.16 (18%) in RPBE. On average rev-vdW-DF2 put the 7 from the gas 0.56 eV (77%) too low, the 5 splittings on the surface 0.29 eV (31%) too low and the 3 recombinations 0.28 eV (22%) too high. In rev-vdW-DF2, 29 differences between them of over 0.2 eV (0.87 on average) were 58% off, and 86% had the right sign. So rev-vdW-DF2 missed our pass mark (0.2 eV and 25%, with differences under 50% off and 85% right in sign). RPBE met it. Trends between faces are barely tested. No measured case had a halogen, a precursor or a large ligand, or was on Mo or a silicide.", "In all 26 whole reactions that were checked against tabulated enthalpies (of metal halides, carbonyls and RuO₄), all four methods put the way from the gaseous precursor to the film too far uphill, by a mean 1.6 to 1.9 eV a molecule (47% to 57% of the mean size). Their spread doesn't show this error, and how it's shared among the steps is unknown.", "A random 162 steps were searched again on PET-MAD alone, about three times as hard and from another seed. In rev-vdW-DF2 its top was over 0.1 eV lower (about 14% of a typical barrier) in 24, and that much higher in 11. Only 10 of the lower ones were converged saddles that lead to the products, and those were at most 0.5 eV lower.", "As a test of the program alone, VASP made r²SCAN+rVV10 single points on the same structures for 1099 steps of smaller fragments without spin. Its barriers differed from our DFT code's by a mean 0.004 eV (0.6% of their mean size), and by at most 0.03."], "outcome": "The top is a saddle that was converged on DFT's forces, with a negative curvature along its mode. DFT relaxations from its two sides gave the structures before and after it. Those could stop at 0.05 eV/Å, so either may be a shelf and no true minimum.", "top_above_the_reactants_eV": {"rev-vdW-DF2": 2.45, "r²SCAN+rVV10": 2.59, "optB88-vdW": 2.51, "RPBE": 2.23, "range": "0.36 eV, 15% of their mean size (0.14 eV without RPBE)"}, "reaction_energy_eV": {"rev-vdW-DF2": 1.85, "r²SCAN+rVV10": 2.0, "optB88-vdW": 1.9, "RPBE": 1.82, "range": "0.18 eV, 10% of their mean size (0.15 eV without RPBE)", "signs": "agree"}, "rates": {"about": "By transition-state theory, at kT/h over the highest in free energy of the top and the two sides, with no tunnelling, diffusion or count of equivalent paths. Where two fragments meet, a constant is per site, and is to be multiplied by both coverages. The adsorbate's atoms vibrate harmonically on a rigid slab, with imaginary modes and those under 50 cm⁻¹ raised to that, which understates the entropy of what is loosely bound.", "°C": [200, 300, 400], "forward": {"rev-vdW-DF2_zero_point_change_to_the_top_eV": -0.14, "rev-vdW-DF2_prefactor_over_the_top_at_300_°C_per_s": "1.4e+13", "log10_rate_constant_per_s": {"rev-vdW-DF2": [-11.5, -7.1, -4.1], "r²SCAN+rVV10": [-13.0, -8.4, -5.2], "optB88-vdW": [-12.2, -7.7, -4.6], "RPBE": [-9.2, -5.2, -2.5], "range": [3.8, 3.2, 2.7], "range_without_RPBE": [1.5, 1.3, 1.1]}}, "backward": {"rev-vdW-DF2_zero_point_change_to_the_top_eV": -0.09, "rev-vdW-DF2_prefactor_over_the_top_at_300_°C_per_s": "8.0e+12", "log10_rate_constant_per_s": {"rev-vdW-DF2": [7.5, 8.4, 9.1], "r²SCAN+rVV10": [7.4, 8.4, 9.1], "optB88-vdW": [7.3, 8.4, 9.1], "RPBE": [9.5, 10.1, 10.6], "range": [2.2, 1.7, 1.5], "range_without_RPBE": [0.2, 0.0, 0.0]}}}, "in_rev-vdW-DF2": {"apart": {"Ti(CH3CH(CH3)O)(NH2)*": "Ti to 1 N and 4 Ti; O to 1 Ti; N to 1 Ti", "Ti(CH3CH(CH3)OH)(NH)*": "Ti to 1 N and 4 Ti; O to 1 Ti; N to 1 Ti"}, "along_the_path": {"before": {"eV_against_the_top_on_the_structures_mesh": -2.44, "parting_N13–H14_Å": 1.02, "forming_O12–H14_Å": 4.43, "bonded": "Ti to 1 N and 4 Ti; O to 1 Ti; N to 1 Ti"}, "top": {"eV_against_the_top_on_the_structures_mesh": 0.0, "parting_N13–H14_Å": 1.46, "forming_O12–H14_Å": 1.17, "bonded": "Ti to 1 N and 4 Ti; N to 1 Ti"}, "after": {"eV_against_the_top_on_the_structures_mesh": -0.29, "parting_N13–H14_Å": 2.95, "forming_O12–H14_Å": 0.98, "bonded": "Ti to 1 N and 4 Ti; N to 1 Ti"}}, "at_the_top": {"bonds_to_the_slab_Å": {"Ti1–N(s)": [1.93], "Ti1–Ti(s)": [2.84, 2.85, 3.06, 3.14], "N13–Ti(s)": [2.09]}, "own_bonds_Å": {"C2–C6": 1.52, "C6–C8": 1.52, "Ti1–O12": 2.07, "C6–O12": 1.44, "Ti1–N13": 1.91, "Ti1–H14": 1.98, "O12–H14": 1.17}, "bader_charge_e": 0.07, "bader_charges_e": {"Ti1": 1.2, "C2": 0.02, "C6": 0.5, "C8": 0.02, "O12": -1.16, "N13": -1.33}, "work_function_eV": {"clean": 3.17, "with_it": 3.12}, "d_band_centre_of_the_bonded_atoms_when_clean_eV": 0.79, "largest_move_of_a_slab_atom_Å": 0.2, "wavenumbers_cm-1": "1100i 36 46 56 78 112 155 170 222 228 244 272 347 357 408 437 480 561 589 629 823 902 917 944 1110 1115 1152 1232 1315 1326 1345 1358 1421 1426 1434 1448 1766 2897 2918 2924 2989 2995 3012 3015 3331", "structure_Å": "Ti1 0.00 0.00 1.93; C2 -0.71 -3.42 3.65; H3 -0.47 -4.40 4.09; H4 -1.77 -3.20 3.83; H5 -0.55 -3.48 2.56; C6 0.19 -2.34 4.24; H7 0.02 -2.29 5.33; C8 1.66 -2.59 3.97; H9 1.84 -2.65 2.88; H10 1.98 -3.54 4.42; H11 2.28 -1.78 4.38; O12 -0.17 -1.04 3.71; N13 -1.89 -0.22 2.12; H14 -1.21 -0.93 3.19; H15 -2.45 0.51 2.57; Ti(s) -0.38 2.36 -0.10; Ti(s) -2.11 -0.24 0.04; Ti(s) 0.45 -1.96 -0.09; Ti(s) 2.18 0.64 -0.12; N(s) 0.04 0.21 0.02"}}, "run_times": ["a search for a fragment's poses with the learned potential PET-MAD (111 atoms): 1,111 s on 16 vCPUs (AMD EPYC).", "a search for a step's saddles with the learned potential PET-MAD (111 atoms): 892 s on 16 vCPUs (Intel Xeon).", "rev-vdW-DF2 search for a saddle and its ends in our DFT code, with the learned potential PET-MAD choosing the steps, 2 runs (111 atoms): 1,849 to 2,395 s each on 16 vCPUs (Intel Xeon).", "rev-vdW-DF2 relaxation of a slab in our DFT code (96 atoms): 72 s on 16 vCPUs (Intel Xeon).", "rev-vdW-DF2 single point on a slab in our DFT code, with a search for lower electronic states, 3 runs (96 to 111 atoms): 53 to 1,307 s each on 16 vCPUs (AMD EPYC, Intel Xeon).", "r²SCAN+rVV10 single point on a slab in our DFT code, with a search for lower electronic states, 2 runs (96 to 111 atoms): 141 to 249 s each on 16 vCPUs (AMD EPYC).", "optB88-vdW single point on a slab in our DFT code, with a search for lower electronic states, 2 runs (96 to 111 atoms): 53 to 62 s each on 16 vCPUs (AMD EPYC).", "RPBE single point on a slab in our DFT code, with a search for lower electronic states, 2 runs (96 to 111 atoms): 69 to 125 s each on 16 vCPUs (AMD EPYC, Intel Xeon).", "searches for saddles and their ends with a learned potential, and not DFT (111 atoms): 32 s on one shared H100.", "rev-vdW-DF2 force constants of an adsorbate by finite differences in our DFT code, 3 runs (111 atoms): 886 to 1,348 s each on 16 vCPUs (Intel Xeon)."]}